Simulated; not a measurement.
{"fragment": "CC(O)O", "formula": "C2O2", "covered_by": "O*, 20 in the cell, or 14.8 a nm²", "face": "Ru(10-15)", "about": "Part of a network of reactions for the thermal atomic layer deposition of Ru on itself. The slab was cut from the crystal at rev-vdW-DF2's lattice (a = 2.711, c = 4.276 Å), and is 7.2 Å thick, with its lowest 50% of atoms held. It has narrow (0001) terraces, between steps of both close-packed sorts. In rev-vdW-DF2's tests of this slab with Cl, CO and an adatom, a finer k-mesh than the energies' moved an energy of adsorption by up to 0.01 eV (0.6%), a wider cell (where the site was the same) by 0.01 eV (0.6%), and more held layers by 0.13 eV (7.0%), where the percentages are of those energies' mean size.", "method": "Plane-wave PAW DFT in our DFT code. rev-vdW-DF2 made the structures and vibrations, from starts that learned potentials proposed, and r²SCAN+rVV10, optB88-vdW and RPBE are single points on those structures. optB88-vdW is close kin to rev-vdW-DF2, so their agreement shows little. RPBE has no dispersion, so it binds large fragments too weakly, to the slab and to each other. A star marks what is adsorbed. Energies are electronic, with no zero-point energy unless they say so. PET-MAD ran with D3 dispersion. The slab is Ru80, with its lowest 40 atoms held, in a cell of 1.35 nm² by 22.5 Å, with a dipole correction. Its k-mesh is 2×2 shifted for structures and 3×3 for energies, which are extrapolated from a Gaussian smearing of 0.2 eV. Each energy had a search for lower electronic states. rev-vdW-DF2's also tested for a magnet, and the other methods have spin only where it found one. In a bond or a structure the slab's atoms are marked (s) and the layer's (l), and z is from the slab's highest atom under the layer alone. Atoms count as bonded within 1.22 times the sum of their covalent radii plus 0.1 Å, and hollows of different stacking aren't told apart. Wavenumbers are with the slab held still, so by the reduced mass the stretch of a bond to one of its atoms is too low, by up to about half where that atom is much the lighter. The layer is held still too, so the stretch of a heavy atom's bond to one of its light atoms can be several times too low. The layer's copies are spectators, and whatever the equation names is added to them. Every structure has that same count, which stay whole on the slab but are arranged anew, and its energy is taken against the layer alone, as its own search arranged it, which needn't be the lowest way. What is added can squeeze the spectators into the rest of a small cell, which can cost more than on a wide face at this coverage. Only a metal atom that is added, bare or in a complex, may bond to spectators, and not if one of its ligands is their like. Any other bond to one counts as another species, and so as another step. Whether such a layer would form, or last at a process's temperature, isn't tested here.", "the_layer_alone_in_rev-vdW-DF2": {"copies_by_their_bonds": {"O to 3 Ru": 14, "O to 2 Ru": 6}}, "known_errors": ["Against 9 binding energies of H, O and small molecules on Ru, Rh and Ir, derived from measurements, the mean absolute error was 0.33 eV (29% of the mean size) in rev-vdW-DF2, 0.49 (43%) in r²SCAN+rVV10, 0.33 (29%) in optB88-vdW and 0.29 (25%) in RPBE. In rev-vdW-DF2, all of them were too strong. RPBE's error is mostly that of NH₃ and two alkanes, which it binds too weakly or not at all. In rev-vdW-DF2, 7 differences between them of over 0.2 eV (0.61 on average) were 25% off, and 100% had the right sign. So rev-vdW-DF2 missed our pass mark (0.2 eV and 25%, with differences under 50% off and 85% right in sign). Trends between faces are barely tested. No measured case had a halogen, a precursor or a large ligand, or was on Mo or a compound.", "No measured case had B, Si, P, a bare cluster or a C–C scission, and the error in an energy of formation grows with each atom.", "That check is of clean faces. Among spectators only two values were checked, water's binding among O on Ru and CO's barrier to burning among O on Rh (with 0.44 of a layer, against the measured 0.5), and the mean absolute error was 0.18 eV (20% of the mean size) in rev-vdW-DF2, 0.33 (37%) in r²SCAN+rVV10, 0.18 (21%) in optB88-vdW and 0.27 (30%) in RPBE. These are too few for a pass.", "A lower arrangement may exist. A fragment that is no step's reactant has seldom had such a start.", "Of 161 random states and tops on covered faces, a search twice as long from another seed found one lower by over 0.1 eV for 29 (18%), by 1.12 eV at most, and only a higher one for 25. It found one for 1 of the 2 that had none.", "In 14 random cases with no spin in the narrower cells, VASP's r²SCAN+rVV10 gave the saddles' heights over their two ends within 0.008 eV of this program's on average (1.0% of their mean size), and 0.04 eV at worst."], "search": "The learned potential PET-MAD relaxed 64 starts, and then 48 changes to the lowest. Some were set aside, as a spectator rose out of contact with the slab (11 starts); it broke up (8 starts); two spectators came within bonding distance (7 starts); it bonded to a spectator (4 starts). Another learned potential relaxed the lowest again. DFT relaxed 2 of the proposed structures.", "reaction": "2 CH4(g) + 2 H2O(g) → CC(O)O* + 6 H2(g)", "its_energy_eV": {"covered": {"rev-vdW-DF2": 5.49, "r²SCAN+rVV10": 5.83, "optB88-vdW": 5.37, "RPBE": 6.75, "range": "1.38 eV, 24% of their mean size (0.46 eV without RPBE)", "signs": "agree"}, "clean": {"rev-vdW-DF2": 1.75, "r²SCAN+rVV10": 1.94, "optB88-vdW": 1.75, "RPBE": 3.02}}, "rise_from_the_clean_face_eV": {"rev-vdW-DF2": 3.74, "r²SCAN+rVV10": 3.9, "optB88-vdW": 3.63, "RPBE": 3.74, "range": "0.27 eV, 7% of their mean size (0.27 eV without RPBE)", "signs": "agree"}, "in_rev-vdW-DF2": {"bonded": "C to 4 Ru; O to 1 Ru", "bonded_on_the_clean_face": "C to 3 Ru; C to 2 Ru; O to 1 Ru (×2)", "bonds_to_the_slab_Å": {"C1–Ru(s)": [2.07, 2.11, 2.18, 2.2], "O3–Ru(s)": [2.05]}, "own_bonds_Å": {"C1–C2": 1.53, "C2–O3": 1.33, "C2–O4": 1.21}, "bader_charge_e": -0.95, "bader_charges_e": {"C1": -0.59, "C2": 1.63, "O3": -0.93, "O4": -1.05}, "work_function_eV": {"the_layer_alone": 6.89, "with_it": 7.19}, "wavenumbers_cm-1": "109 166 206 279 360 391 582 688 700 893 1083 1695", "to_the_nearest_spectators_Å": ["O3–O(l) 2.71", "O3–O(l) 2.79", "O4–O(l) 2.80"], "structure_Å": "C1 0.00 0.00 -0.21; C2 -0.36 0.35 1.23; O3 0.36 1.43 1.49; O4 -1.11 -0.23 1.98; Ru(s) -0.65 1.30 -1.74; Ru(s) -0.38 -1.32 -1.76; Ru(s) 1.49 1.62 -0.22; Ru(s) 1.77 -1.26 -0.08; O(l) -1.17 2.65 -0.38; O(l) 2.44 3.09 0.66; O(l) -2.96 -1.61 0.39"}, "run_times": ["a search for a fragment's layers with the learned potential PET-MAD (112 atoms): 3,385 s on 16 vCPUs (AMD EPYC).", "anneals by molecular dynamics, and relaxations with a learned potential, and not DFT (100 atoms): 160 s on one shared H100.", "relaxations with a learned potential, and not DFT, 2 runs (100 to 104 atoms): 2 s each on one shared H100.", "rev-vdW-DF2 relaxation of a slab in our DFT code, 7 runs (100 to 104 atoms): 105 to 278 s each on 16 vCPUs (AMD EPYC, Intel Xeon).", "rev-vdW-DF2 single point on a slab in our DFT code, with a search for lower electronic states, 3 runs (100 to 104 atoms): 35 to 724 s each on 16 vCPUs (AMD EPYC, Intel Xeon).", "a search for a fragment's poses with the learned potential PET-MAD (84 atoms): 693 s on 16 vCPUs (Intel Xeon).", "a search for a fragment's poses among spectators with the learned potential PET-MAD (104 atoms): 536 s on 16 vCPUs (AMD EPYC).", "r²SCAN+rVV10 single point on a slab in our DFT code, with a search for lower electronic states, 2 runs (100 to 104 atoms): 363 to 508 s each on 16 vCPUs (AMD EPYC, Intel Xeon).", "optB88-vdW single point on a slab in our DFT code, with a search for lower electronic states, 2 runs (100 to 104 atoms): 151 to 366 s each on 16 vCPUs (AMD EPYC, Intel Xeon).", "RPBE single point on a slab in our DFT code, with a search for lower electronic states, 2 runs (100 to 104 atoms): 96 to 388 s each on 16 vCPUs (AMD EPYC, Intel Xeon).", "rev-vdW-DF2 force constants of an adsorbate by finite differences in our DFT code (104 atoms): 1,158 s on 16 vCPUs (Intel Xeon)."]}